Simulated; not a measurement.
{"formula": "YCoIn2", "space_group": "Cmcm", "property": "electric field gradients and quadrupole couplings", "method": {"name": "r²SCAN", "program": "dft", "known_error": "In our tests on 74 crystals, none a known magnet or with a U, 83 quadrupole couplings lay typically 10% from the measured ones, but small ones can be far off, and in four salts with nearly degenerate d orbitals Fe's Mössbauer splittings were mostly 1.6 to 3 times too large."}, "notes": ["The gradients are for atoms at rest. Vzz is the tensor's principal value of largest size. A coupling is the size of eQVzz/h, for the isotope's tabulated quadrupole moment Q (Stone, IAEA, INDC(NDS)-0833, 2021).", "Spin–orbit coupling is left out, which can move the gradients at and beside In. In our tests it moved some heavy elements' by next to nothing, and Bi's in Bi₂Se₃ by over half.", "The gradients are those of the magnetic state, whose order, uneven filling of the orbitals or slight distortion can give a site a gradient or an asymmetry that the structure's symmetry forbids. Where it makes a site's atoms differ, the largest is given. An NQR line leaves out the hyperfine field of that order, which would split it.", "The remaining notes are on the crystal's structure and ground state.", "r²SCAN puts the magnetic metals Cr, Fe and Co too low in energy beside many of their compounds, so one that has been made can seem unstable, most of all where that element is among its competing phases.", "r²SCAN can give a metal moments that are too large, or that the real one lacks, and can choose the wrong order."], "caution": "Some of these results are doubtful; see the notes after them.", "structure": {"cell": {"a": 4.195, "b": 10.739, "c": 7.507}, "sites": [["Y", "4c", 0, 0.0687, 0.25], ["Co", "4c", 0, 0.7834, 0.25], ["In", "8f", 0, 0.3571, 0.0507]], "relaxed_in": "r²SCAN", "starting_structure": "a calculated one from the Alexandria database"}, "values": {"sites": {"Y": {"Vzz_1e21_V_per_m2": -4.65, "asymmetry": 0.89}, "Co": {"Vzz_1e21_V_per_m2": 4.99, "asymmetry": 0.88, "isotope": "59Co", "quadrupole_coupling_size_MHz": 50.7, "highest_NQR_line_MHz": 9.94}, "In": {"Vzz_1e21_V_per_m2": 8.98, "asymmetry": 0.32, "Vzz_axis": "along b", "isotope": "115In", "quadrupole_coupling_size_MHz": 168, "highest_NQR_line_MHz": 27.7}}}, "ground_state": {"method": "r²SCAN", "program": "dft", "energy_above_hull_meV_per_atom": 110, "magnetic_order": "antiferromagnetic"}, "notes_on_the_results": {"notes": ["By Löwdin's projections, In's p orbital along the axis of Vzz holds 0.74 electrons, and the two across it 0.85 each on average. These counts move charge from anions to cations, so they compare only between sites with like neighbours, and to about 0.03 electron. In our tests an imbalance of under 0.2 electron followed the gradient poorly.", "At Y and Co, a coarser mesh of k-points may change the gradient by up to a quarter, or by 0.04 × 10²¹ V/m² where it is small.", "Where the asymmetry is near 1, Vzz's sign and axis say little."]}, "run_times": {"this_property": ["r²SCAN single point with electric field gradients, 2 runs (16 atoms, spin-polarised): 43 s (270 k-points) and 71 s (528 k-points) on 16 vCPUs (AMD EPYC).", "r²SCAN single point (16 atoms, 270 k-points, spin-polarised): 53 s on 16 vCPUs (AMD EPYC).", "Together these used 45 vCPU-minutes."]}}